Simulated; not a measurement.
{"series": "Ions by the loss of NMe2 from ZrCp(NMe2)ₙ, in the gas", "what_changes": "the number of NMe2 ligands, n", "about": "These values are gathered from the members' own records, and the series may have further members that aren't given here. A pair of members is compared in the methods that have both. The methods disagree on it if two put it in opposite orders, each by more than any stated margin, and it's otherwise too close to tell if one is within that margin. Signs are counted likewise. A percentage is null where the mean size is within the margin. Agreement between methods doesn't show that they're right.", "quantities": [{"quantity": "the threshold at 0 K of dissociative attachment, with the electron on what is lost, in eV", "methods_and_checks": ["A threshold is the least energy that an electron has to bring for the parts at rest, with no barrier or resonance calculated, and a negative one means that the step gives out energy. Single points in PySCF, in a triple-zeta basis with diffuse functions (quadruple zeta for CCSD(T)), on ωB97X-D3(BJ) structures, with a shared spin–orbit shift and, unless the value is vertical, zero-point energy. A member may never have been made. Each ion has the lowest form that any start reached. Other isomers weren't searched for, and may lie lower. Thresholds of attachment aren't checked against measurements."], "members": [{"member": "e⁻ + ZrCp(NMe2) → ZrCp + NMe2⁻", "note": "The doublet of ZrCp lies too close to its quartet to be sure of its spin.", "ωB97M-V": 3.35, "PBE0-D3(BJ)": 3.24, "r²SCAN-D4": 3.2, "B2GP-PLYP-D3(BJ)": 3.55, "CCSD(T)": 3.49}, {"member": "e⁻ + ZrCp(NMe2)2 → ZrCp(NMe2) + NMe2⁻", "ωB97M-V": 3.41, "PBE0-D3(BJ)": 3.28, "r²SCAN-D4": 3.2, "B2GP-PLYP-D3(BJ)": 3.48}, {"member": "e⁻ + ZrCp(NMe2)3 → ZrCp(NMe2)2 + NMe2⁻", "ωB97M-V": 3.07, "PBE0-D3(BJ)": 3.01, "r²SCAN-D4": 2.93, "B2GP-PLYP-D3(BJ)": 3.21}], "agreement": {"margin": 0.05, "all methods": {"on_each_member's_sign": {"agree": 3, "disagree": 0}, "on_each_pair's_order": {"agree": 2, "disagree": 1}}, "PBE0-D3(BJ) against ωB97M-V": {"on_each_member's_sign": {"agree": 3, "disagree": 0}, "on_each_pair's_order": {"agree": 2, "disagree": 0, "too_close_to_tell": 1}, "mean_difference": -0.1, "mean_absolute_difference_as_percent_of_the_mean_size": 3.1, "mean_absolute_difference_in_changes_between_members_as_percent_of_their_mean_size": 20.6}, "r²SCAN-D4 against ωB97M-V": {"on_each_member's_sign": {"agree": 3, "disagree": 0}, "on_each_pair's_order": {"agree": 2, "disagree": 0, "too_close_to_tell": 1}, "mean_difference": -0.167, "mean_absolute_difference_as_percent_of_the_mean_size": 5.1, "mean_absolute_difference_in_changes_between_members_as_percent_of_their_mean_size": 20.6}, "B2GP-PLYP-D3(BJ) against ωB97M-V": {"on_each_member's_sign": {"agree": 3, "disagree": 0}, "on_each_pair's_order": {"agree": 2, "disagree": 1}, "mean_difference": 0.137, "mean_absolute_difference_as_percent_of_the_mean_size": 4.2, "mean_absolute_difference_in_changes_between_members_as_percent_of_their_mean_size": 38.2}}}, {"quantity": "the threshold at 0 K of dissociative ionisation, in eV", "methods_and_checks": ["A threshold is the least energy that an electron has to bring for the parts at rest, with no barrier or resonance calculated, and a negative one means that the step gives out energy. Single points in PySCF, in a triple-zeta basis with diffuse functions (quadruple zeta for CCSD(T)), on ωB97X-D3(BJ) structures, with a shared spin–orbit shift and, unless the value is vertical, zero-point energy. A member may never have been made. Each ion has the lowest form that any start reached. Other isomers weren't searched for, and may lie lower. The check that follows covers only the members that are marked as within it. On 16 measured thresholds of dissociative ionisation (of halomethanes, three hydrides and three carbonyls), ωB97M-V is off by a mean of 0.25 eV (2.1%), which passes the limit of 3% that was set beforehand, as do its trends."], "members": [{"member": "e⁻ + ZrCp(NMe2) → ZrCp⁺ + NMe2 + 2 e⁻", "ωB97M-V": 9.16, "PBE0-D3(BJ)": 9.12, "r²SCAN-D4": 9.1, "B2GP-PLYP-D3(BJ)": 9.34, "CCSD(T)": 9.44}, {"member": "e⁻ + ZrCp(NMe2)2 → ZrCp(NMe2)⁺ + NMe2 + 2 e⁻", "ωB97M-V": 9.05, "PBE0-D3(BJ)": 8.88, "r²SCAN-D4": 8.82, "B2GP-PLYP-D3(BJ)": 9.11}, {"member": "e⁻ + ZrCp(NMe2)3 → ZrCp(NMe2)2⁺ + NMe2 + 2 e⁻", "ωB97M-V": 8.8, "PBE0-D3(BJ)": 8.62, "r²SCAN-D4": 8.56, "B2GP-PLYP-D3(BJ)": 8.81}], "agreement": {"margin": 0.05, "all methods": {"on_each_member's_sign": {"agree": 3, "disagree": 0}, "on_each_pair's_order": {"agree": 3, "disagree": 0}}, "PBE0-D3(BJ) against ωB97M-V": {"on_each_member's_sign": {"agree": 3, "disagree": 0}, "on_each_pair's_order": {"agree": 3, "disagree": 0}, "mean_difference": -0.13, "mean_absolute_difference_as_percent_of_the_mean_size": 1.4, "mean_absolute_difference_in_changes_between_members_as_percent_of_their_mean_size": 38.9}, "r²SCAN-D4 against ωB97M-V": {"on_each_member's_sign": {"agree": 3, "disagree": 0}, "on_each_pair's_order": {"agree": 3, "disagree": 0}, "mean_difference": -0.177, "mean_absolute_difference_as_percent_of_the_mean_size": 2.0, "mean_absolute_difference_in_changes_between_members_as_percent_of_their_mean_size": 50.0}, "B2GP-PLYP-D3(BJ) against ωB97M-V": {"on_each_member's_sign": {"agree": 3, "disagree": 0}, "on_each_pair's_order": {"agree": 3, "disagree": 0}, "mean_difference": 0.0833, "mean_absolute_difference_as_percent_of_the_mean_size": 0.9, "mean_absolute_difference_in_changes_between_members_as_percent_of_their_mean_size": 47.2}}}, {"quantity": "the threshold at 0 K of dissociative attachment, with the electron on what remains, in eV", "methods_and_checks": ["A threshold is the least energy that an electron has to bring for the parts at rest, with no barrier or resonance calculated, and a negative one means that the step gives out energy. Single points in PySCF, in a triple-zeta basis with diffuse functions (quadruple zeta for CCSD(T)), on ωB97X-D3(BJ) structures, with a shared spin–orbit shift and, unless the value is vertical, zero-point energy. A member may never have been made. Each ion has the lowest form that any start reached. Other isomers weren't searched for, and may lie lower. Thresholds of attachment aren't checked against measurements."], "members": [{"member": "e⁻ + ZrCp(NMe2) → ZrCp⁻ + NMe2", "note": "In ωB97M-V, ZrCp⁻ is a mixture of spins (⟨S²⟩ is 2.20, against 2.00 for a pure triplet), and no energy is corrected for that.", "ωB97M-V": 3.17, "PBE0-D3(BJ)": 3.03, "r²SCAN-D4": 2.96, "B2GP-PLYP-D3(BJ)": 3.34, "CCSD(T)": 3.12}, {"member": "e⁻ + ZrCp(NMe2)2 → ZrCp(NMe2)⁻ + NMe2", "note": "The methods disagree on the spin of ZrCp(NMe2)⁻: the doublet is lower in ωB97M-V, by up to 0.14 eV. The relaxed ZrCp(NMe2)⁻ is taken as the quartet in every method.", "ωB97M-V": 3.66, "PBE0-D3(BJ)": 3.32, "r²SCAN-D4": 3.19, "B2GP-PLYP-D3(BJ)": 3.73}, {"member": "e⁻ + ZrCp(NMe2)3 → ZrCp(NMe2)2⁻ + NMe2", "note": "The triplet of ZrCp(NMe2)2⁻ lies too close to its singlet to be sure of its spin.", "ωB97M-V": 3.55, "PBE0-D3(BJ)": 3.41, "r²SCAN-D4": 3.29, "B2GP-PLYP-D3(BJ)": 3.56}], "agreement": {"margin": 0.05, "all methods": {"on_each_member's_sign": {"agree": 3, "disagree": 0}, "on_each_pair's_order": {"agree": 2, "disagree": 1}}, "PBE0-D3(BJ) against ωB97M-V": {"on_each_member's_sign": {"agree": 3, "disagree": 0}, "on_each_pair's_order": {"agree": 2, "disagree": 1}, "mean_difference": -0.207, "mean_absolute_difference_as_percent_of_the_mean_size": 6.0, "mean_absolute_difference_in_changes_between_members_as_percent_of_their_mean_size": 40.8}, "r²SCAN-D4 against ωB97M-V": {"on_each_member's_sign": {"agree": 3, "disagree": 0}, "on_each_pair's_order": {"agree": 2, "disagree": 1}, "mean_difference": -0.313, "mean_absolute_difference_as_percent_of_the_mean_size": 9.1, "mean_absolute_difference_in_changes_between_members_as_percent_of_their_mean_size": 53.1}, "B2GP-PLYP-D3(BJ) against ωB97M-V": {"on_each_member's_sign": {"agree": 3, "disagree": 0}, "on_each_pair's_order": {"agree": 3, "disagree": 0}, "mean_difference": 0.0833, "mean_absolute_difference_as_percent_of_the_mean_size": 2.4, "mean_absolute_difference_in_changes_between_members_as_percent_of_their_mean_size": 32.7}}}]}